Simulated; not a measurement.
{"material": "amorphous Hf₀.₇Mg₀.₃O₁.₄₆N₀.₁₆ on GaN", "family": "amorphous insulators on GaN and silicon carbide", "design": {"channel": "GaN", "host": "Hf", "guest": "Mg", "share": 0.3, "nitrogen": 0.1}, "what": "band alignment of amorphous Hf₀.₇Mg₀.₃O₁.₄₆N₀.₁₆ on GaN(0001)", "method": "The line-up is the mean of 10 stacks in r²SCAN, and the insulator's edges are the median of 6 vibrating cells in dielectric-dependent PBE0. All were quenched with the learned potential PET-MAD. The channel's edges are HSE06's, with spin–orbit coupling. The code is our DFT code, but for the channel's lattice and spin–orbit shift and the permittivity, which are VASP's. The interfaces are abrupt, with no interlayer. A stack has a gap if r²SCAN gives it over 0.3 eV at its one k-point. The others are averaged in, and the barriers are unsound if they are the majority. The optical permittivity is from r²SCAN in VASP.", "check_against_measurements": {"summary": "Barriers for holes were compared with 18 photoemission values from three groups, mostly of simple oxides on GaN. A change of insulator within one group's values was 0.63 eV off, against 1.03 eV for predicting no change, but among the metal oxides alone it was hardly better than predicting no change. Barriers for electrons failed the same check (1.6 eV off, no better than no change), and oxynitrides, the interface's own dipole and the other properties are unchecked.", "properties": {"barrier for holes": {"bar": "missed, with an error in a change of 0.63 eV, where 0.5 was allowed and predicting no change gives 1.03", "least_change_taken_as_resolved": "0.65 eV"}}, "failed": {"barrier for electrons": "an error in a change of 1.63 eV, against a bar of 0.50 and 1.60 for predicting no change"}}, "known_limit": "Against 12 measured cases on GaN and SiC, ten of this method's conduction edges were within about 0.8 eV, as often high as low. MgO's was about 3 eV too low, and that of an oxide of Al and Ti 1.5 eV too high. So a change in the barrier for electrons between insulators was no better than predicting none.", "caveats": ["By our own rule, a cell is partly crystallised if its cations' strongest Bragg peak is over half a perfect crystal's. Glassy ones have 0.15 to 0.4 of it, and some lie between.", "The hybrid's gaps of these glasses can miss those of real films by about 2 eV either way. Silica's is 9.9 eV against a measured 8.9 (Afanas'ev and Stesmans, 2000), and MgO's barriers on GaN are 2.3 eV for holes and 0.1 for electrons, against a measured 1.2 and 2.8 (Supardan and colleagues, 2019)."], "against_photoemission": "This very pair wasn't compared. In the check's HfO₂ on GaN, the barrier for holes is 0.31 eV above the median of 2 series of measurements (whose values span 1.3 eV). Nitrogen moves the valence edge, and this design may miss by another amount.", "percent_of_stacks_with_a_gap": 100.0, "channel_gap_ev": 3.154, "values": {"electron_barrier_ev": 1.737, "hole_barrier_ev": 0.573, "insulator_gap_ev": 5.464, "density_g_cm3": 7.949, "optical_permittivity": 4.116}, "standard_errors_of_sampling": {"electron_barrier_ev": 0.129, "hole_barrier_ev": 0.142, "insulator_gap_ev": 0.162, "density_g_cm3": 0.072, "optical_permittivity": 0.046}, "partly_crystallised_but_counted_with_the_rest": {"stacks": "0 of 10", "cells_of_the_glass": "1 of 6"}, "definitions": "The barrier for holes is the channel's valence edge less the insulator's, and that for electrons is the insulator's conduction edge less the channel's. By our own rule, the glass's valence edge passes over one filled level for every 20 anions, which in oxides usually puts it 0.2 to 0.7 eV under the highest, and with nitrogen can put it further. Its conduction edge passes over up to as many empty levels that are spread over fewer than ten atoms.", "run_times": ["r²SCAN and HSE06 on the channel's crystal in our DFT code (4 atoms): 11 s on 16 vCPUs (Intel Xeon).", "melt, quench and vibrations of the glass with PET-MAD, 6 runs (105 atoms): 1,005 to 2,029 s each on 4 vCPUs (AMD EPYC, Intel Xeon).", "r²SCAN relaxation of the glass in our DFT code, 6 runs (105 atoms): 197 to 789 s each on 16 vCPUs (Intel Xeon).", "levels of the glass in our DFT code, once with HSE06 and twice with dielectric-dependent PBE0, 6 runs (105 atoms): 624 to 1,485 s each on 16 vCPUs (Intel Xeon).", "melt and quench of the insulator on the channel with PET-MAD, 10 runs (289 atoms): 1,126 to 2,081 s each on 16 vCPUs (AMD EPYC).", "r²SCAN relaxation of the stack in our DFT code, 10 runs (379 atoms): 362 to 1,571 s each on 16 vCPUs (Intel Xeon)."]}